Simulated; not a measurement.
{"formula": "Pu3Ga4Al7", "space_group": "C2/m", "property": "plasma frequency and Fermi velocity", "method": {"name": "r²SCAN", "program": "The DFT code and BoltzTraP2 26.3.1", "known_error": "In our tests on 28 metals, its plasma frequencies missed the measured ones by 13% in the median and were mostly too high, most of all in the magnets Fe and FeSn, at 1.7 and 2.6 times the measured."}, "notes": ["BoltzTraP2 interpolated the bands from 4448 irreducible k-points. The sums over the Fermi surface are at 300 K, without spin–orbit coupling, averaged over magnetic domains. The plasma frequency is Drude's, unscreened. All electrons are taken to have one mean free path λ, which isn't calculated. Correlations that make electrons heavier are left out.", "In reality an actinide's 5f bands are much changed by spin–orbit coupling and by correlation, which are left out, so these figures are only a rough guide wherever those bands reach the Fermi level.", "These are the figures of the magnetic order that is given, and can change much with that order.", "The remaining notes are on the crystal's structure and ground state.", "A partly filled 5f shell has several states in r²SCAN, and a calculation can end in one that is up to 0.1 eV per atom above the lowest, with another gap and another ranking of the magnetic orders. In our tests, r²SCAN's volumes for metals with moments on plutonium ran from 6% too small to 10% too large.", "The ground state's moments on plutonium are the spins alone, without the orbital moments that spin–orbit coupling brings. The real moments on plutonium, and their order, may be quite different, and in many such metals they vanish.", "DFT can miss strong correlation in the 5f bands of plutonium, so the real states at the Fermi level may be quite different.", "r²SCAN can give a metal moments that are too large, or that the real one lacks, and can choose the wrong order."], "caution": "The crystal's structure or ground state is in some doubt; see the notes after the results.", "values": {"plasma_frequency_eV": 1.64, "rms_fermi_velocity_1e5_m_per_s": 1.96, "resistivity_times_mean_free_path_1e-16_ohm_m2": 41.1, "lowest_plasma_frequency_eV": 1.38, "highest_plasma_frequency_eV": 1.77, "resistivity_times_mean_free_path_along_best_axis_1e-16_ohm_m2": 35.8, "resistivity_times_mean_free_path_along_worst_axis_1e-16_ohm_m2": 55.5}, "structure": {"cell": {"a": 15.882, "b": 4.238, "c": 9.85, "beta": 126.94}, "sites": [["Pu", "2a", 0, 0, 0], ["Pu", "4i", 0.3173, 0, 0.3136], ["Ga", "4i", 0.1309, 0, 0.8547], ["Ga", "4i", 0.3408, 0, 0.7233], ["Al", "2c", 0, 0, 0.5], ["Al", "4i", 0.1518, 0, 0.4226], ["Al", "4i", 0.3308, 0, 0.9703], ["Al", "4i", 0.4951, 0, 0.7067]], "relaxed_in": "r²SCAN", "starting_structure": "a calculated one from the Alexandria database"}, "ground_state": {"method": "r²SCAN", "program": "dft", "energy_above_hull_meV_per_atom": 0, "magnetic_order": "antiferromagnetic"}, "notes_on_the_results": {"notes": ["The plasma frequency is 1.77 eV along b, 1.73 at 15° from the normal to the bc plane and 1.38 at 15° from c, with a root mean square of 1.64. On their own k-mesh, these sums have 0.50 states per eV and atom at the Fermi level.", "The resistivity times λ is 35.8 × 10⁻¹⁶ Ω m² along b, 36.9 at 17° from the normal to the bc plane and 55.5 at 17° from c, with a harmonic mean of 41.1.", "The remaining notes are on the crystal's structure and ground state.", "Spin–orbit coupling takes the ground state's density of states at the Fermi level from 0.54 to 0.71 per eV per atom. So large a change may come from a sharp peak, and is then unreliable."]}, "run_times": {"this_property": ["r²SCAN single point with band energies, with its SCF unconverged, 23 runs (28 atoms, 200 k-points, spin-polarised): from 6.0 min (bands at 218 k-points) to 21 min (bands at 402 k-points) on 16 vCPUs, summing to 4.4 h.", "r²SCAN single point with band energies, 23 runs (28 atoms, 200 k-points, spin-polarised): from 4.8 min (bands at 76 k-points) to 19 min (bands at 401 k-points) on 16 vCPUs, summing to 4.0 h.", "BoltzTraP2, band interpolation and Boltzmann transport, 4 runs (28 atoms, 28 bands): from 6 s (542 irreducible k-points) to 13 s (1,606 irreducible k-points) on 4 vCPUs (AMD EPYC), summing to 37 s.", "BoltzTraP2, band interpolation and Boltzmann transport (28 atoms, 28 bands, 4,448 irreducible k-points): 42 s on 32 vCPUs (AMD EPYC).", "Together these used 134 vCPU-hours."]}}